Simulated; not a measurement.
{"formula": "ScIr3B4", "space_group": "P6_3/m", "property": "vacancy", "of": {"defect": "Ir vacancy", "charge": 0}, "method": {"name": "r²SCAN supercell, relaxed in a fixed cell", "program": "dft", "known_error": "In 25 pure metals the vacancy's energy was 0.3 eV from the measured one on average and up to 1.1 eV off; no alloy or metallic compound was checked, and of magnetic compounds only two oxides, whose O vacancies were 0.3 and 0.9 eV too high."}, "notes": ["It is in a supercell of 96 atoms that repeats every 10.3 Å.", "In the compound the chemical potential of Ir is at most its element's, and wherever it is lower, the vacancy costs less by as much.", "The values leave out spin–orbit coupling."], "values": {"formation_energy_with_its_atom_put_in_its_element_eV": 3.36, "the_same_with_no_atom_moved_eV": 3.75, "element_as": "fcc Ir (space group Fm-3m)", "change_of_net_moment_muB": 0.0}, "structure": {"cell": {"a": 7.58, "c": 3.457}, "sites": [["Sc", "2c", "1/3", "2/3", 0.25], ["Ir", "6h", 0.3295, 0.0766, 0.25], ["B", "2b", 0, 0, 0], ["B", "6h", 0.4516, 0.4014, 0.25]], "relaxed_in": "r²SCAN", "starting_structure": "a measured one from the Crystallography Open Database"}, "ground_state": {"method": "r²SCAN", "program": "dft", "energy_above_hull_meV_per_atom": 0, "magnetic_order": "none"}, "notes_on_the_results": {"notes": ["Relaxing moves the nearest atoms: 6 B by between 0.15 Å inwards and 0.11 Å outwards.", "A learned potential (PET-OMat) gave DFT its first guess, and found no other low minimum by pushing the atoms around this vacancy."]}, "run_times": {"this_property": ["The learned potential PET-OMat, relaxations of a supercell with a vacancy (95 atoms, 1 defect position): 51 s on 16 vCPUs (AMD EPYC).", "r²SCAN relaxation in a fixed cell, 2 runs (3×3×3 k-mesh, 5 steps): 2.0 min (96 atoms) and 2.0 min (95 atoms) on 16 vCPUs (AMD EPYC).", "r²SCAN single point, 5 runs: from 14 s (16 atoms, 972 k-points) to 8.1 min (95 atoms, 162 k-points) on 16 vCPUs (AMD EPYC), summing to 16 min.", "r²SCAN single point (16 atoms, 162 k-points): 10 s on 4 vCPUs (AMD EPYC).", "Together these used 5.6 vCPU-hours.", "Its runs, timed or not, include those on the perfect crystal, but not any shared ones behind its element's energy."]}}